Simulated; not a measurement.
{"formula": "Sr2Ir2In3Sn", "space_group": "Cm", "property": "Mössbauer parameters", "of": {"nucleus": "193Ir"}, "method": {"name": "r²SCAN", "program": "dft", "known_error": "These runs use's own PAW data, which differ from the ground state's."}, "notes": ["Spin–orbit coupling is left out, which can move the gradients at and beside Ir, In and Sn. In our tests it moved some heavy elements' by next to nothing, and Bi's in Bi₂Se₃ by over half."], "structure": {"cell": {"a": 11.176, "b": 4.417, "c": 7.883, "beta": 90.48}, "sites": [["Sr", "2a", 0, 0, 0], ["Sr", "2a", 0.1194, 0, 0.5013], ["Ir", "2a", 0.2758, 0, 0.9915], ["Ir", "2a", 0.8404, 0, 0.5041], ["In", "2a", 0.3999, 0, 0.3008], ["In", "2a", 0.4061, 0, 0.6927], ["In", "2a", 0.7177, 0, 0.197], ["Sn", "2a", 0.7188, 0, 0.8039]], "relaxed_in": "r²SCAN", "starting_structure": "a calculated one from the Open Quantum Materials Database"}, "values": {"sites": {"Ir1": {"isomer_shift_mm_per_s": 0.15, "quadrupole_splitting_mm_per_s": 2.33, "Vzz_1e21_V_per_m2": 14.8, "asymmetry": 0.36, "Vzz_axis": "at 82° to its shortest bond (to Sn)"}, "Ir2": {"isomer_shift_mm_per_s": 0.19, "quadrupole_splitting_mm_per_s": 1.87, "Vzz_1e21_V_per_m2": 12.1, "asymmetry": 0.06, "Vzz_axis": "along a"}}, "mean_isomer_shift_mm_per_s": 0.17}, "ground_state": {"method": "r²SCAN", "program": "dft", "energy_above_hull_meV_per_atom": 0, "magnetic_order": "none"}, "notes_on_the_results": {"notes": ["The parameters are for atoms at rest. Velocities are for the γ ray of 73 keV. The splitting has the sign of eQVzz, for the ground level's tabulated quadrupole moment Q of +751 mb (Stone, IAEA, INDC(NDS)-0833, 2021). A site's number counts its element's sites in the structure's order.", "By Löwdin's projections in the DFT code, Ir1's d orbitals hold 8.25 electrons, and dxy + dx²−y² − (dxz + dyz)/2 − dz² is −0.11, with z along the axis of Vzz; Ir2's d orbitals hold 8.27 electrons, and dxy + dx²−y² − (dxz + dyz)/2 − dz² is −0.10, with z along the axis of Vzz. These counts move charge from anions to cations, so they compare only between sites with like neighbours, and to about 0.03 electron. A positive imbalance makes Vzz more positive, but uneven p orbitals, which aren't counted, often outweigh it.", "The isomer shift is against Ir metal, from the density at the nucleus by a straight line that is fitted to the measured shifts of 7 sites. So few sites make the known error itself unsure, and five of them are complex ions, which we calculated in salts of our own choice."]}, "run_times": {"this_property": ["r²SCAN single point with electric field gradients (8 atoms, 2,160 k-points): 31 s on 16 vCPUs (Intel Xeon).", "r²SCAN single point with electric field gradients on a coarser k-mesh as a check (8 atoms, 960 k-points): 88 s on 4 vCPUs (Intel Xeon).", "r²SCAN single point (8 atoms, 540 k-points): 34 s on 16 vCPUs (AMD EPYC).", "Together these used 23 vCPU-minutes."]}}